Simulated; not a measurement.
{"formula": "Sr2InNbO6", "space_group": "P2_1/c", "property": "formation and cohesive energy", "units": {"formation energy": "eV per atom", "cohesive energy": "eV per atom"}, "notes": ["The measured volume is a single paper's, mostly at room temperature, and other papers' can differ from it by 1 or 2%.", "These energies are for 0 K, without zero-point motion, and without spin–orbit coupling unless their method names it.", "The starting structure is a measured one from the Crystallography Open Database, with 20 atoms in the primitive cell.", "A method without structure_from relaxed the crystal itself. Its time sums all of its runs on this crystal, with any search of magnetic orders. A method with structure_from starts from that ground state, whose runs its time leaves out, and so does one with relaxed_again_from, which then relaxes the crystal by its own method. Runs on elements and free atoms, which many crystals share, are mostly left out too. Machines differ, so like runs' times can differ severalfold. K-points are counted before symmetry."], "calculated": {"the local density approximation": [{"method": "LDA", "program": "dft", "notes": ["Its PAW files were made for PBE, and in tests two programs' LDA formation energies typically differed by 0.01 eV per atom, and by 0.02 in oxides."], "values": {"formation energy": -2.973}, "volume_above_measured_percent": -3.4, "vCPU_hours": 0.17, "longest_run": "LDA single point with band energies (20 atoms, 36 k-points, bands at 97 k-points): 24 s on 16 vCPUs (Intel Xeon)"}], "GGAs": [{"method": "BLYP", "program": "dft", "values": {"formation energy": -2.712}, "volume_above_measured_percent": 6.2, "vCPU_hours": 0.15, "longest_run": "BLYP single point with band energies (20 atoms, 36 k-points, bands at 97 k-points): 21 s on 16 vCPUs (Intel Xeon)"}, {"method": "PBE", "program": "dft", "values": {"formation energy": -2.602}, "volume_above_measured_percent": 3.1, "vCPU_hours": 0.14, "longest_run": "PBE single point with band energies (20 atoms, 36 k-points, bands at 97 k-points): 20 s on 16 vCPUs (Intel Xeon)"}, {"method": "PBEsol", "program": "dft", "values": {"formation energy": -2.699}, "volume_above_measured_percent": -0.6, "vCPU_hours": 0.088, "longest_run": "PBEsol single point (20 atoms, 150 k-points): 15 s on 4 vCPUs (AMD EPYC)"}, {"method": "revPBE", "program": "dft", "values": {"formation energy": -2.441}, "volume_above_measured_percent": 5.2, "vCPU_hours": 0.16, "longest_run": "revPBE single point with band energies (20 atoms, 36 k-points, bands at 97 k-points): 21 s on 16 vCPUs (Intel Xeon)", "notes_on_the_results": {"notes": ["Its formation energy is from fcc Sr (space group Fm-3m, ferromagnetic in revPBE, unlike the real metal), tetragonal In (space group I4/mmm), bcc Nb (space group Im-3m) and O₂ molecules."]}}, {"method": "RPBE", "program": "dft", "values": {"formation energy": -2.425}, "volume_above_measured_percent": 6.0, "vCPU_hours": 0.17, "longest_run": "RPBE single point with band energies (20 atoms, 36 k-points, bands at 97 k-points): 23 s on 16 vCPUs (Intel Xeon)", "notes_on_the_results": {"notes": ["Its formation energy is from fcc Sr (space group Fm-3m, ferromagnetic in RPBE, unlike the real metal), tetragonal In (space group I4/mmm), bcc Nb (space group Im-3m) and O₂ molecules."]}}], "GGAs with dispersion forces": [{"method": "PBE+D3", "program": "dft", "values": {"formation energy": -2.689}, "volume_above_measured_percent": 1.1, "vCPU_hours": 0.27, "longest_run": "PBE+D3 single point with band energies (20 atoms, 36 k-points, bands at 97 k-points): 49 s on 16 vCPUs (Intel Xeon)", "notes_on_the_results": {"notes": ["Its formation energy is from fcc Sr (space group Fm-3m), fcc In (space group Fm-3m, not its usual form), bcc Nb (space group Im-3m) and O₂ molecules."]}}, {"method": "revPBE+D3", "program": "dft", "values": {"formation energy": -2.608}, "volume_above_measured_percent": 1.3, "vCPU_hours": 0.088, "longest_run": "revPBE+D3 single point (20 atoms, 150 k-points): 15 s on 4 vCPUs (AMD EPYC)", "notes_on_the_results": {"notes": ["Its formation energy is from fcc Sr (space group Fm-3m), fcc In (space group Fm-3m, not its usual form), bcc Nb (space group Im-3m) and O₂ molecules."]}}], "meta-GGAs": [{"method": "r²SCAN", "program": "dft", "values": {"formation energy": -2.899, "cohesive energy": 5.85}, "volume_above_measured_percent": 0.6, "vCPU_hours": 0.33, "longest_run": "r²SCAN single point (20 atoms, 150 k-points): 30 s on 16 vCPUs (Intel Xeon)", "notes_on_the_results": {"notes": ["Its formation energy is from fcc Sr (space group Fm-3m, ferromagnetic in r²SCAN, unlike the real metal; the moments lower it by about 8 meV per atom), tetragonal In (space group I4/mmm), bcc Nb (space group Im-3m) and O₂ molecules."]}}, {"method": "r²SCAN+D3", "program": "dft", "values": {"formation energy": -2.945}, "volume_above_measured_percent": -0.3, "vCPU_hours": 0.27, "longest_run": "r²SCAN+D3 single point (20 atoms, 150 k-points): 17 s on 16 vCPUs (Intel Xeon)", "notes_on_the_results": {"notes": ["Its formation energy is from fcc Sr (space group Fm-3m, ferromagnetic in r²SCAN+D3, unlike the real metal; the moments lower it by about 8 meV per atom), fcc In (space group Fm-3m, not its usual form), bcc Nb (space group Im-3m) and O₂ molecules."]}}, {"method": "r²SCAN+D4", "program": "dft", "values": {"formation energy": -2.945}, "volume_above_measured_percent": -0.1, "vCPU_hours": 0.21, "longest_run": "r²SCAN+D4 single point with band energies (20 atoms, 36 k-points, bands at 97 k-points): 18 s on 16 vCPUs (Intel Xeon)", "notes_on_the_results": {"notes": ["Its formation energy is from fcc Sr (space group Fm-3m, ferromagnetic in r²SCAN+D4, unlike the real metal; the moments lower it by about 8 meV per atom), fcc In (space group Fm-3m, not its usual form), bcc Nb (space group Im-3m) and O₂ molecules."]}}, {"method": "r²SCAN+rVV10", "program": "dft", "values": {"formation energy": -2.963, "cohesive energy": 6.0}, "volume_above_measured_percent": -0.3, "vCPU_hours": 0.32, "longest_run": "r²SCAN+rVV10 single point with band energies (20 atoms, 36 k-points, bands at 97 k-points): 19 s on 16 vCPUs (Intel Xeon)", "notes_on_the_results": {"notes": ["Its formation energy is from fcc Sr (space group Fm-3m, ferromagnetic in r²SCAN+rVV10, unlike the real metal; the moments lower it by about 8 meV per atom), fcc In (space group Fm-3m), bcc Nb (space group Im-3m) and O₂ molecules."]}}], "hybrid functionals": [{"method": "B3LYP", "program": "dft", "values": {"formation energy": -2.849}, "volume_above_measured_percent": 2.7, "vCPU_hours": 0.61, "longest_run": "B3LYP single point with band energies (20 atoms, 24 k-points, bands at 4 k-points): 40 s on 16 vCPUs (Intel Xeon)"}, {"method": "HSE06", "program": "dft", "values": {"formation energy": -2.696}, "volume_above_measured_percent": -0.1, "vCPU_hours": 0.93, "longest_run": "r²SCAN single point with band energies (20 atoms, 36 k-points, bands at 97 k-points): 56 s on 16 vCPUs (Intel Xeon)", "notes_on_the_results": {"notes": ["Its formation energy is from fcc Sr (space group Fm-3m, ferromagnetic in the lowest state that our search found in HSE06, unlike the real metal; the moments lower it by about 5 meV per atom), tetragonal In (space group I4/mmm), bcc Nb (space group Im-3m) and O₂ molecules."]}}, {"method": "HSE06+D3", "program": "dft", "values": {"formation energy": -2.796}, "volume_above_measured_percent": -2.6, "vCPU_hours": 0.74, "longest_run": "HSE06 single point with band energies (20 atoms, 24 k-points, bands at 6 k-points): 52 s on 16 vCPUs (Intel Xeon)", "notes_on_the_results": {"notes": ["Its formation energy is from fcc Sr (space group Fm-3m, ferromagnetic in the lowest state that our search found in HSE06+D3, unlike the real metal; the moments lower it by about 5 meV per atom), fcc In (space group Fm-3m, not its usual form), bcc Nb (space group Im-3m) and O₂ molecules."]}}, {"method": "HSEsol", "program": "dft", "values": {"formation energy": -2.793}, "volume_above_measured_percent": -2.5, "vCPU_hours": 1.4, "longest_run": "HSEsol relaxation (20 atoms, 12 k-points, 6 steps): 89 s on 16 vCPUs (AMD EPYC)", "notes_on_the_results": {"notes": ["Its formation energy is from fcc Sr (space group Fm-3m, ferromagnetic in the lowest state that our search found in HSEsol, unlike the real metal), tetragonal In (space group I4/mmm), bcc Nb (space group Im-3m) and O₂ molecules."]}}, {"method": "PBE0", "program": "dft", "values": {"formation energy": -2.724}, "volume_above_measured_percent": -0.2, "vCPU_hours": 0.63, "longest_run": "PBE0 relaxation (20 atoms, 12 k-points, 4 steps): 33 s on 16 vCPUs (Intel Xeon)"}, {"method": "r²SCAN0", "program": "dft", "values": {"formation energy": -2.922}, "volume_above_measured_percent": -1.3, "vCPU_hours": 0.54, "longest_run": "r²SCAN0 relaxation (20 atoms, 12 k-points, 5 steps): 33 s on 16 vCPUs (Intel Xeon)", "notes_on_the_results": {"notes": ["Its formation energy is from fcc Sr (space group Fm-3m, ferromagnetic in the lowest state that our search found in r²SCAN0, unlike the real metal), tetragonal In (space group I4/mmm), bcc Nb (space group Im-3m) and O₂ molecules."]}}, {"method": "r²SCANh", "program": "dft", "values": {"formation energy": -2.907}, "volume_above_measured_percent": -0.2, "vCPU_hours": 0.57, "longest_run": "r²SCAN single point (20 atoms, 150 k-points): 30 s on 16 vCPUs (Intel Xeon)", "notes_on_the_results": {"notes": ["Its formation energy is from fcc Sr (space group Fm-3m, ferromagnetic in the lowest state that our search found in r²SCANh, unlike the real metal; the moments lower it by about 15 meV per atom), tetragonal In (space group I4/mmm), bcc Nb (space group Im-3m) and O₂ molecules."]}}]}}